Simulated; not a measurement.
{"formula": "Zn2Cr3O8", "space_group": "P6_3mc", "property": "refractive index and optical absorption", "method": {"name": "r²SCAN+U by independent particles, moved to HSE06's gap, without excitons, local fields, phonons or spin–orbit coupling", "program": "dft", "known_error": "We have no test on magnets, and in our tests on 54 other crystals with direct gaps over 1.2 eV, it missed the refractive index measured below the gap by 3% on average."}, "notes": ["HSE06 can hold up moments and open a false gap in a compound that is really a metal, as many with one d electron or a mixed valence are.", "The onsets share the error of HSE06's gap. In our tests on 44 magnetic insulators of 3d metals, HSE06 missed the measured gap, mostly an edge of absorption, by 0.7 eV on average, and was usually too wide.", "Coordinates of k are in the reciprocal axes of the conventional cell.", "The remaining notes are on the crystal's structure and ground state.", "r²SCAN+U can choose the wrong magnetic order, or give one to a crystal that really has none."], "caution": "Some of these results are doubtful; see the notes after them.", "structure": {"cell": {"a": 5.782, "c": 9.327}, "sites": [["Zn", "2b", "1/3", "2/3", 0], ["Zn", "2b", "1/3", "2/3", 0.3973], ["Cr", "6c", 0.1626, 0.8374, 0.6811], ["O", "2a", 0, 0, 0.0719], ["O", "2b", "1/3", "2/3", 0.7913], ["O", "6c", 0.1623, 0.8377, 0.2759], ["O", "6c", 0.4813, 0.5187, 0.5617]], "relaxed_in": "r²SCAN+U (U = 1 eV on Cr)", "starting_structure": "a calculated one from the Materials Project"}, "values": {"refractive_index_at_long_wavelengths": 2.58, "electronic_permittivity": 6.67, "refractive_index_at_589_nm": 3.45, "refractive_index_at_589_nm_by_polarisation": {"across c": 3.8, "along c": 2.6}, "birefringence_at_long_wavelengths": 0.452, "birefringence_at_589_nm": 1.201, "abbe_number": null, "onset_of_direct_absorption_at_1_per_μm_eV": 1.97, "onset_above_band_gap_eV": 0.06, "onset_of_direct_absorption_at_10_per_μm_eV": 2.02, "direct_absorption_at_589_nm_per_μm": 17, "efficiency_of_an_ideal_solar_cell_0.5_μm_thick_by_direct_absorption_percent": 22.5}, "ground_state": {"method": "r²SCAN+U", "program": "dft", "energy_above_hull_meV_per_atom": 71, "magnetic_order": "ferromagnetic"}, "notes_on_the_results": {"notes": ["Every transition is moved up by 1.45 eV, which makes the least direct gap 1.97 eV, as in HSE06. The band gap in HSE06 is 1.90 eV, and without phonons nothing is absorbed between the two.", "The transition across r²SCAN+U's least direct gap, at a point near k = (0.27, 0.24, 0), is weak: its Kane energy 2|p|²/m is 0.01 eV, as a mean over polarisations (0.02 across c and 0.00 along c). No transition at that point up to 3.0 eV higher has a mean Kane energy of 1 eV. But absorption is strong just above that gap, so the transition across the least direct gap doesn't describe the edge.", "The polarisations' onsets lie close together: their spread, from where one reaches 1 per μm to where all do, is 0.02 eV.", "Up to 9 eV, the mean ε₂, smoothed by 0.1 eV, has peaks of 5.8 at 2.2 eV, 5.6 at 2.9 eV, 5.8 at 6.1 eV and 7.0 at 7.7 eV.", "Light of 589 nm lies above the direct gap, so the index there is the real part of a complex one, which we haven't tested and which can change fast with the wavelength. The mean index doesn't rise from 656 nm to 486, where it is 3.21 and 2.57, so it has no Abbe number.", "Sunlight (AM1.5G) offers 16.9 mA/cm² above the band gap of 1.90 eV, of which a film 500 nm thick on a mirror, with no reflection at its front, absorbs 15.3 by direct transitions. With only the radiative loss of a perfect absorber with that gap, a film's efficiency would be 22.5%. That is as uncertain as the absorption near the edge.", "The shift exceeds the gap that it corrects, so the strength of the absorption near the edge is uncertain. Where that absorption is strong, the index is uncertain too, even at long wavelengths. In a magnet one shift for all transitions is crude, and those within an ion's own shell, which colour many such crystals, are missing.", "The remaining notes are on the crystal's structure and ground state.", "In our tests on oxides of tetravalent or pentavalent Cr, so narrow a gap in r²SCAN with a U was typically a quarter of HSE06's. So it may be several times too narrow, though the only one that we could set against measurement was too wide."]}, "run_times": {"this_property": ["HSE06 single point with band energies (26 atoms, 48 k-points, bands at 7 k-points, spin-polarised): 1.9 min on 16 vCPUs (AMD EPYC).", "r²SCAN+U single point with independent-particle optics (26 atoms, 196 k-points, 215 bands, k·p interpolation between the k-points, spin-polarised): 70 s on 16 vCPUs (AMD EPYC).", "r²SCAN+U single point with independent-particle optics (26 atoms, 196 k-points, 1 k-point for the optics, 62 empty bands, spin-polarised): 50 s on 16 vCPUs (AMD EPYC).", "Together these used 62 vCPU-minutes."]}}